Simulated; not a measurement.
{"formula": "Li4Ca3Si2N6", "space_group": "C2/m", "property": "Seebeck coefficient against doping and temperature", "of": {"carriers": "electrons"}, "method": {"name": "Boltzmann equation at a constant relaxation time, on HSE06's bands with spin–orbit coupling, as our own script fitted them to its levels and r²SCAN's", "program": "The DFT code and BoltzTraP2 26.3.1", "known_error": "In our only tests with gaps over 1 eV in r²SCAN, on three oxides and TiCoSb, whose gaps reach 2.2 eV, it fell short of all 14 measured coefficients, typically by a third."}, "notes": ["BoltzTraP2 interpolated the bands from 488 k-points that symmetry leaves distinct, and misses further points near the edges by about 1 meV.", "Each mass is that of one parabolic band with as many electrons and the same conductivity or Seebeck coefficient.", "The values without an axis are for grains of all orientations side by side. In so low a symmetry the axes are the conductivity's principal ones, which are found anew at each doping and temperature.", "While one sign of carrier conducts, the coefficient depends on how the relaxation time changes with energy, and not on its length. The second set of values has scattering in proportion to the density of states, which in doped crystals missed measurements by more, nearly always falling short, and sometimes had the wrong sign.", "The highest power factor is sought among the dopings of 10¹⁷ to 10²¹ per cm³ that give the coefficient the carriers' own sign, and leave the Fermi level within 0.5 eV of the gap.", "Doping only moves the Fermi level in the static crystal's bands, which is crude at 10²¹ per cm³. Phonon drag and polarons are left out, and whether the crystal can be so doped or so heated isn't calculated.", "The remaining notes are on the crystal's structure and ground state.", "The gap in r²SCAN is typically 20 to 30% too narrow, by our tests."], "values": {"net_doping_per_cm3": [1e+18, 1e+19, 1e+20, 1e+21], "seebeck_coefficient_microvolt_per_K": {"300 K": [-492, -296, -120, -27], "600 K": [-578, -380, -190, -52], "900 K": [-627, -429, -236, -76]}, "seebeck_coefficient_with_scattering_by_density_of_states_microvolt_per_K": {"300 K": [-448, -254, -92, -15], "600 K": [-537, -340, -155, -31], "900 K": [-586, -388, -197, -45]}, "seebeck_coefficient_by_axis_microvolt_per_K": {"best conducting": {"300 K": [-491, -295, -118, -25], "600 K": [-575, -378, -187, -50], "900 K": [-624, -426, -232, -72]}, "second": {"300 K": [-492, -296, -120, -26], "600 K": [-578, -380, -190, -50], "900 K": [-626, -428, -234, -70]}, "third": {"300 K": [-507, -311, -134, -34], "600 K": [-599, -402, -211, -68], "900 K": [-654, -456, -261, -98]}}, "conductivity_over_relaxation_time_1e18_per_ohm_m_s": {"300 K": [0.041, 0.41, 4.1, 37], "600 K": [0.04, 0.4, 4.0, 37], "900 K": [0.039, 0.39, 3.9, 36]}, "conductivity_over_relaxation_time_by_axis_1e18_per_ohm_m_s": {"best conducting": {"300 K": [0.087, 0.87, 8.5, 72], "600 K": [0.084, 0.84, 8.2, 71], "900 K": [0.081, 0.81, 8.0, 70]}, "second": {"300 K": [0.026, 0.26, 2.6, 23], "600 K": [0.026, 0.26, 2.5, 23], "900 K": [0.025, 0.25, 2.5, 22]}, "third": {"300 K": [0.0098, 0.099, 1.1, 15], "600 K": [0.011, 0.11, 1.2, 15], "900 K": [0.012, 0.12, 1.3, 15]}}, "fermi_level_above_the_conduction_band_bottom_eV": {"300 K": [-0.08, -0.02, 0.07, 0.37], "600 K": [-0.22, -0.1, 0.04, 0.36], "900 K": [-0.38, -0.2, 0.0, 0.35]}, "conductivity_mass_in_electron_masses": {"300 K": [0.69, 0.69, 0.69, 0.76], "600 K": [0.7, 0.7, 0.71, 0.77], "900 K": [0.72, 0.72, 0.72, 0.79]}, "seebeck_mass_in_electron_masses": {"300 K": [0.99, 0.99, 0.97, 0.89], "600 K": [0.96, 0.96, 0.95, 0.88], "900 K": [0.94, 0.94, 0.93, 0.87]}, "highest_power_factor_over_relaxation_time_1e10_W_per_m_K2_s": {"300 K": 5.9, "600 K": 15, "900 K": 26}, "doping_at_that_power_factor_per_cm3": {"300 K": 8e+19, "600 K": 2e+20, "900 K": 3e+20}, "seebeck_coefficient_at_that_power_factor_microvolt_per_K": {"300 K": -138, "600 K": -145, "900 K": -147}, "gap_of_these_bands_eV": 3.52}, "structure": {"cell": {"a": 5.775, "b": 9.679, "c": 5.958, "beta": 90.55}, "sites": [["Li", "8j", 0.1394, 0.3244, 0.8744], ["Ca", "2a", 0, 0, 0], ["Ca", "4h", 0, 0.1855, 0.5], ["Si", "4i", 0.3818, 0, 0.6693], ["N", "4i", 0.3071, 0, 0.3676], ["N", "8j", 0.2146, 0.3506, 0.2093]], "relaxed_in": "r²SCAN", "starting_structure": "a calculated one from the Materials Project"}, "ground_state": {"method": "r²SCAN", "program": "dft", "energy_above_hull_meV_per_atom": 0, "magnetic_order": "none"}, "notes_on_the_results": {"notes": ["The bands are r²SCAN's, corrected by a fit to HSE06's own levels at 52 k-points. Near the edges the fit misses a point that is left out of it by about 1 meV, on average.", "The bands have a gap of 3.52 eV, against a gap of 2.77 eV in r²SCAN with spin–orbit coupling.", "Within 0.3 eV of their bottom, the conduction bands have minima at the zone-boundary point k = (0, 1, 0) (one valley). Here k is in the reciprocal axes of the conventional cell. Valleys with a barrier of under 15 meV between them count as one."]}, "run_times": {"this_property": ["r²SCAN+SOC single point with band energies, 7 runs (15 atoms, 60 k-points): from 10 s (bands at 14 k-points) to 26 s (bands at 127 k-points) on 16 vCPUs (AMD EPYC), summing to 2.2 min.", "Gaussian-process model of a hybrid's correction to the bands, 3 runs: 2 to 3 s each on 4 vCPUs (AMD EPYC), summing to 7 s.", "HSE06+SOC single point with band energies, 2 runs (15 atoms, 32 k-points, light settings): 56 s (bands at 17 k-points) and 73 s (bands at 21 k-points) on 16 vCPUs (AMD EPYC).", "BoltzTraP2, band interpolation and Boltzmann transport (15 atoms, 7 bands, 488 irreducible k-points): 10 s on 4 vCPUs (AMD EPYC).", "BoltzTraP2, band interpolation and search for valleys (15 atoms, 7 bands, 488 irreducible k-points): 5 s on 4 vCPUs (AMD EPYC).", "Together these used 72 vCPU-minutes."]}}